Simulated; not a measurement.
{"formula": "Cu3VS4", "space_group": "P-43m", "property": "point defect", "of": {"defect": "Cu on V's site"}, "method": {"name": "r²SCAN supercell at one k-point, searched from several starting structures in PBEsol, corrected for its size, and set against HSE06's band edges", "program": "VASP 6.6.1, with our DFT code for the band edges and the permittivity, and pydefect 0.10.1 for the correction", "known_error": "This sort of defect wasn't checked systematically, but donors' levels deeper than 0.1 eV were 0.4 eV from measured ones on average, and anion vacancies' 0.6 eV; formation energies were 0.5 eV off for Schottky and Frenkel pairs, nearly all in halides, and a like calculation of neutral oxygen vacancies was 0.8 eV off."}, "notes": ["Where Cu has a partly filled d or f shell, its levels are less sure, since r²SCAN misplaces such a shell.", "The remaining notes are on the crystal's structure and ground state.", "r²SCAN puts Cu's and Ag's filled d levels too high, so such a compound's gap is typically 0.6 to 1.1 eV too narrow, and can close."], "caution": "Some of these results are doubtful; see the notes after them.", "values": {"host_band_gap_eV": 2.04, "stable_charges": null, "transition_levels": [{"charges": "+1/0", "above_valence_band_eV": null, "below_conduction_band_eV": null}, {"charges": "0/-1", "above_valence_band_eV": null, "below_conduction_band_eV": null}, {"charges": "-1/-2", "above_valence_band_eV": null, "below_conduction_band_eV": null}], "formation_energy_with_fermi_level_at_valence_band_top_eV": {"+1": null, "0": null, "-1": null, "-2": 4.43, "-3": 7.0}, "formation_energy_with_fermi_level_in_mid_gap_eV": null, "growth_for_these_energies": {"favours_the_defect": "most", "chemical_potentials_from_elements_at_0_K_eV": {"Cu": -0.17, "V": -3.56}, "in_equilibrium_with": ["solid CuS from our own calculations"]}, "opposite_growth": {"chemical_potentials_from_elements_at_0_K_eV": {"Cu": 0.0, "V": -1.69}, "in_equilibrium_with": ["elemental Cu", "solid V₃S₄ from the Materials Project"], "adds_to_formation_energy_eV": 1.71}, "unpaired_electrons": {"+1": null, "0": null, "-1": 3, "-2": 2}}, "structure": {"cell": {"a": 5.375}, "sites": [["Cu", "3c", 0, 0.5, 0.5], ["V", "1b", 0.5, 0.5, 0.5], ["S", "4e", 0.2632, 0.2632, 0.2632]], "relaxed_in": "r²SCAN", "starting_structure": "a measured one from the Crystallography Open Database"}, "ground_state": {"method": "r²SCAN", "program": "our DFT code", "energy_above_hull_meV_per_atom": 0, "magnetic_order": "none"}, "notes_on_the_results": {"notes": ["Charges from +2 to −4 were calculated, in a supercell of 64 atoms whose images lie 10.8 Å apart. There, at one mean-value k-point, away from Γ, VASP relaxed 19 defect structures with PBEsol, and then, with r²SCAN, the best at each charge that the defect held. A relaxation stops, often at its first step in the second functional, once it is predicted to gain under 4 meV more in the first or 8 meV in the second, and that gain is counted. One that runs out of steps may have up to 50 meV left. The size correction (after Kumagai and Oba) uses a static permittivity of 7.2.", "Aligned by the mean electrostatic potential, HSE06's valence-band top lies 0.58 eV below r²SCAN's, and its conduction-band bottom 0.26 eV above r²SCAN's, whose gap is 1.20 eV with the supercell's settings. Unless it is said below, a deep level stays put while those edges move, so its depth changes by that edge's shift.", "At a charge of −2, with two unpaired electrons and 47% of the atoms' spin on one Cu and three S, it has 4 S at 2.32 Å and 6 Cu at 2.57 to 2.71 Å, where V had 4 S at 2.20 Å and 6 Cu at 2.69 Å. At a charge of −1, with three unpaired electrons and 53% of the atoms' spin on one Cu and four S, it has 4 S at 2.29 Å and 6 Cu at 2.65 Å, where V had 4 S at 2.20 Å and 6 Cu at 2.69 Å. At a charge of 0, with two unpaired electrons and 77% of the atoms' spin on four Cu and four S, it has 4 S at 2.26 Å and 6 Cu at 2.64 to 2.67 Å, where V had 4 S at 2.20 Å and 6 Cu at 2.69 Å. At a charge of +1, with one unpaired electron and 65% of the atoms' spin on one S and four Cu, it has 4 S at 2.25 Å and 6 Cu at 2.63 to 2.67 Å, where V had 4 S at 2.20 Å and 6 Cu at 2.69 Å.", "This method gives each carrier all of its band edge's move from r²SCAN to HSE06, or none of it, though a carrier may really take a part. Carriers that several atoms near the defect share are given none, which may leave the calculated state too low at a charge of +2, +1, 0 and −1. So the energy at a charge of +2, +1, 0 or −1 turns on that, and isn't settled. That leaves the list of stable charges, the formation energy in mid-gap and the levels (+1/0), (0/−1) and (−1/−2) unsettled.", "With the Fermi level at the valence-band top, the formation energy is 9.95 eV at a charge of −4. By these runs that charge is never stable, and in a larger cell the defect may not keep it.", "At a charge of −3, where it isn't stable, the last carriers may be the band's own, which only so small a cell holds near the defect. The size correction reaches 2.1 eV, so the energy at a charge of −3 is less sure. Each charge's spin was chosen in PBEsol, at a k-point that splits degenerate levels, so a higher one may be the true one. Only the nearest neighbours are listed, so longer bonds may be left out.", "With two or more holes, this defect may have a lower structure than the search found, since the atoms around it can then bond or move in more ways than were tried. So the values that this is likeliest to change aren't given, and the others are for the structures that were found."]}, "run_times": {"this_property": ["Our DFT code, r²SCAN single point (8 atoms, 54 k-points): 7 s on 4 vCPUs (AMD EPYC).", "Our DFT code, HSE06 single point with band energies (8 atoms, 5×5×5 k-mesh, bands at 4 k-points): 64 s on 16 vCPUs (AMD EPYC).", "Our DFT code, r²SCAN single point with band energies (8 atoms, 128 k-points, bands at 4 k-points): 7 s on 4 vCPUs (AMD EPYC).", "Our DFT code, r²SCAN DFPT Γ-point phonons, permittivity and Born charges with their ground state (8 atoms, 5×5×5 k-mesh, further k-points of its own for the field's response): 19 s on 16 vCPUs (AMD EPYC).", "pydefect, finite-size charge corrections, 23 runs: 2 to 5 s each on 4 vCPUs, summing to 55 s.", "Its runs, timed or not, include those on the perfect crystal, and any on an element, but not those behind its hull of competing phases."]}}